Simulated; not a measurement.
{"formula": "Ag2Ga3Sn", "space_group": "Cmcm", "property": "plasma frequency and Fermi velocity", "method": {"name": "r²SCAN", "program": "The DFT code and BoltzTraP2 26.3.1", "known_error": "In our tests on 28 metals, its plasma frequencies missed the measured ones by 13% in the median and were mostly too high, most of all in the magnets Fe and FeSn, at 1.7 and 2.6 times the measured."}, "notes": ["BoltzTraP2 interpolated the bands from 999 irreducible k-points. The sums over the Fermi surface are at 300 K, without spin–orbit coupling. The plasma frequency is Drude's, unscreened. All electrons are taken to have one mean free path λ, which isn't calculated. Correlations that make electrons heavier are left out.", "The remaining notes are on the crystal's structure and ground state.", "r²SCAN puts grey tin, the reference for Sn, about 0.1 eV per atom too far below white tin, the metal (against the real difference in Mehl et al., arXiv:2010.07168). So a metal's formation energy can be about 0.1 eV too high for each Sn atom, as our fit to measured intermetallics also finds, with a wide scatter. That changes its energy above the hull only where elemental Sn is a competing phase."], "structure": {"cell": {"a": 9.282, "b": 8.902, "c": 5.595}, "sites": [["Ag", "8e", 0.2327, 0, 0], ["Ga", "4c", 0, 0.4772, 0.25], ["Ga", "8g", 0.1453, 0.7498, 0.25], ["Sn", "4c", 0, 0.1647, 0.25]], "relaxed_in": "r²SCAN", "starting_structure": "a calculated one from the Alexandria database"}, "values": {"plasma_frequency_eV": 5.94, "rms_fermi_velocity_1e5_m_per_s": 8.59, "resistivity_times_mean_free_path_1e-16_ohm_m2": 12.9, "lowest_plasma_frequency_eV": 5.02, "highest_plasma_frequency_eV": 6.48, "resistivity_times_mean_free_path_along_best_axis_1e-16_ohm_m2": 11.0, "resistivity_times_mean_free_path_along_worst_axis_1e-16_ohm_m2": 16.5}, "ground_state": {"method": "r²SCAN", "program": "dft", "energy_above_hull_meV_per_atom": 113, "magnetic_order": "none"}, "notes_on_the_results": {"notes": ["The plasma frequency is 6.48 eV along c, 6.22 along a and 5.02 along b, with a root mean square of 5.94. On their own k-mesh, these sums have 0.35 states per eV and atom at the Fermi level.", "The resistivity times λ is 11.0 × 10⁻¹⁶ Ω m² along c, 12.5 along a and 16.5 along b, with a harmonic mean of 12.9."]}, "run_times": {"this_property": ["r²SCAN single point with band energies, 7 runs (12 atoms, 180 k-points): from 9 s (bands at 63 k-points) to 68 s (bands at 999 k-points) on 16 vCPUs (Intel Xeon), summing to 3.4 min.", "BoltzTraP2, band interpolation and Boltzmann transport, 4 runs (12 atoms): from 8 s (9 bands, 63 irreducible k-points) to 25 s (9 bands, 999 irreducible k-points) on 4 vCPUs (AMD EPYC), summing to 64 s.", "Together these used 59 vCPU-minutes."]}}